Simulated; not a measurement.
{"formula": "Tl3PbNi2F9", "space_group": "P-3m1", "property": "relaxed structure and formation energy", "method": {"name": "r²SCAN+U (U = 2.4 eV on Ni)", "program": "dft", "known_error": "On oxides and halides with a U in our tests, it missed measured formation enthalpies by 0.03 eV per atom and volumes by 1% on average. Its competing phases and elements may have used any of our builds. Put on one zero, their energies agreed within 0.13 meV per atom in nine of ten, but about one magnetic run in fifty ended in another state."}, "notes": ["A learned potential took the relaxation's first steps, and DFT finished it. No distortion of lower symmetry was looked for, except any that an order of spins or orbitals brings, so the crystal may be unstable against one.", "The values with spin–orbit coupling rest on a further run, with no atom moved and the spins started along c. All the others leave it out. In our tests on four compounds of Pb, formation energies lay 0.12 eV per atom below measured enthalpies on average without the coupling, and 0.03 below with it.", "The hull is built from a list of measured and predicted phases of these elements, in the same method. Most of those were relaxed by a learned potential and then loosely by DFT, which in a few left the potential's cell as it was.", "The energies of the metals with a U, and of O₂, F₂ and Cl₂, each have a shift that is fitted to measured formation enthalpies.", "In our tests on fluorides of Cr and Co, the method favoured the metal's higher valence by about 0.2 eV per metal atom, which bears on the energy above the hull.", "A label such as Tl1 counts that element's sites, in the structure's order.", "The formation energy is relative to hcp Tl, fcc Pb, Ni's fitted energy and F₂'s fitted energy.", "Our list of phases has no other structure of this formula, so none was compared.", "In our tests on five chlorides and bromides, the gap in r²SCAN with a U was up to 1.5 eV too narrow. We have tested no fluoride, whose gap may be several eV too narrow.", "With spin–orbit coupling a gap in r²SCAN+U is usually too narrow, so it needn't be nearer the real one than the gap without.", "r²SCAN+U can choose the wrong magnetic order, or give one to a crystal that really has none."], "caution": "Some of these results are doubtful; see the notes after them.", "values": {"formation_energy_eV_per_atom": -2.197, "energy_above_hull_meV_per_atom": 27, "band_gap_eV": 4.01, "gap_is_direct": false, "least_direct_gap_eV": 4.06, "density_g_per_cm3": 7.69, "volume_Å3_per_atom": 15.97, "magnetic_order": "antiferromagnetic", "kind_of_order_is_decided_in_this_method": true, "net_moment_μB_per_formula_unit": 0.0, "formation_energy_with_spin_orbit_eV_per_atom": -2.133, "band_gap_with_spin_orbit_eV": 3.75, "dimensions_of_bonding": 3, "is_polar": false, "nearest_neighbours_Å": {"Ni–F": 1.98, "Pb–F": 2.42, "Tl–F": 2.85}, "neighbours": {"Tl1": "12 F (6 at 2.93 and 6 at 2.98 Å) [TlF₁₂ cuboctahedron]", "Tl2": "9 F (3 at 2.85 and 6 at 2.98 Å)", "Pb": "6 F at 2.42 Å [PbF₆ octahedron, angles 82 to 98°]", "Ni": "6 F (3 at 1.98 and 3 at 2.08 Å) [NiF₆ octahedron]", "F1": "2 Ni at 2.08 Å (180° apart) and 4 Tl (2 at 2.85 and 2 at 2.98 Å)", "F2": "1 Ni at 1.98 Å, 1 Pb at 2.42 Å (Ni–F–Pb 174°) and 3 Tl (1 at 2.93 and 2 at 2.98 Å)"}, "shortest_distances_of_other_pairs_Å": {"Tl–Ni": 3.42, "Tl–Pb": 3.81}, "lowest_mixture_of_other_formulas": [{"formula": "Tl2NiF4", "space_group": "I4/mmm", "share_of_atoms": 0.7, "formation_energy_eV_per_atom": -2.107, "structure_is_from": "the Materials Project"}, {"formula": "Pb2NiF6", "space_group": "P4_2/ncm", "share_of_atoms": 0.3, "formation_energy_eV_per_atom": -2.495, "structure_is_by_analogy": true}], "energy_above_that_mixture_meV_per_atom": 27}, "structure": {"cell": {"a": 5.964, "c": 7.774}, "sites": [["Tl", "1a", 0, 0, 0], ["Tl", "2d", "1/3", "2/3", 0.2915], ["Pb", "1b", 0, 0, 0.5], ["Ni", "2d", "1/3", "2/3", 0.851], ["F", "3e", 0.5, 0, 0], ["F", "6i", 0.1767, 0.8233, 0.7045]], "relaxed_in": "r²SCAN+U (U = 2.4 eV on Ni)", "before_relaxation": {"source": "a calculated one from the Alexandria database", "space_group": "P-3m1", "cell": {"a": 6.073, "c": 7.823}, "sites": [["Tl", "1a", 0, 0, 0], ["Tl", "2d", "1/3", "2/3", 0.2935], ["Pb", "1b", 0, 0, 0.5], ["Ni", "2d", "1/3", "2/3", 0.8486], ["F", "3e", 0.5, 0, 0], ["F", "6i", 0.1774, 0.8226, 0.7014]]}}, "notes_on_the_results": {"notes": ["Through its 12 F, Tl1 shares faces with 6 Tl, 2 Pb and 6 Ni, and corners with 6 Tl. Through its 9 F, Tl2 shares faces with 3 Tl and 4 Ni, edges with 3 Pb, and corners with 9 Tl. Through its 6 F, Pb shares faces with 2 Tl, edges with 6 Tl, and corners with 6 Ni. Through its 6 F, Ni shares faces with 7 Tl, and corners with 3 Pb and 3 Ni (Ni–F–Ni 180°).", "In rougher runs, whose k-points may differ, another magnetic order lies only 2.0 meV per Ni above the one that is given, and has a gap in r²SCAN+U that is about 0.3 eV narrower.", "Occupations of the d shells' natural orbitals, out of 1 for each spin, with U = 2.4 eV on Ni: Ni, majority 1.00 × 3, 0.99 × 2 and minority 1.00 × 3, 0.10 × 2.", "The band gap is indirect, from K to H. The least direct gap lies at H."]}, "run_times": {"relaxation_and_ground_state": ["The learned potential PET-OMat, first guess at the structure, which DFT may not use (15 atoms): 5 s on 4 vCPUs (AMD EPYC).", "r²SCAN+U single point, 7 runs: from 8 s (15 atoms, 36 k-points, spin-polarised, light settings) to 28 s (30 atoms, 32 k-points, spin-polarised, light settings) on 4 vCPUs (Intel Xeon), summing to 1.7 min.", "r²SCAN+U single point, 4 runs (30 atoms, spin-polarised, light settings): from 4 s to 10 s (both of those: 18 k-points) on 16 vCPUs, summing to 31 s.", "r²SCAN+U relaxation, 3 runs (15 atoms, spin-polarised): from 7 s (36 k-points, 6 steps) to 14 s (240 k-points, 2 steps) on 16 vCPUs, summing to 32 s.", "r²SCAN+U single point with band energies, 2 runs (15 atoms, 240 k-points, spin-polarised): 10 s (bands at 40 k-points) and 24 s (bands at 9 k-points) on 16 vCPUs.", "r²SCAN+U single point with band energies (15 atoms, 36 k-points, bands at 10 k-points, spin-polarised): 17 s on 4 vCPUs (Intel Xeon).", "r²SCAN+U+SOC single point with band energies, 2 runs (15 atoms, 36 k-points): 13 s (bands at 10 k-points) and 33 s (with a search for the band edges over many further k-points) on 16 vCPUs (Intel Xeon).", "Together these used 47 vCPU-minutes."]}}